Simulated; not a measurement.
{"step": "RuF* + H* → Ru* + HF*", "face": "RuAl(100)", "about": "Part of a network of reactions for the thermal atomic layer deposition of RuAl on itself. The slab was cut from the crystal at rev-vdW-DF2's lattice (a = 2.993 Å), and is 8.8 Å thick, with its lowest 57% of atoms held and Al outermost. In rev-vdW-DF2 it had the lowest surface energy of 8 endings of 5 low-index faces that aren't polar, each in its smallest cell, at chemical potentials midway between those of the film's equilibria with its two neighbouring solids. In rev-vdW-DF2's tests of this slab with Cl, CO and an adatom, a finer k-mesh than the energies' moved an energy of adsorption by up to 0.02 eV (0.9%), a wider cell (where the site was the same) by 0.02 eV (0.9%), and more held layers by 0.02 eV (1.2%), where the percentages are of those energies' mean size.", "method": "Plane-wave PAW DFT in our DFT code. rev-vdW-DF2 made the structures and vibrations, from starts that learned potentials proposed, and r²SCAN+rVV10, optB88-vdW and RPBE are single points on those structures. optB88-vdW is close kin to rev-vdW-DF2, so their agreement shows little, and RPBE has no dispersion, so it binds large fragments too weakly. A star marks what is adsorbed. Each fragment is alone in its cell on a clean face, where a film that grows is crowded and rough. Energies are electronic, with no zero-point energy unless they say so. The slab is Al48Ru36, with its lowest 48 atoms held, in a cell of 1.07 nm² by 25 Å, with a dipole correction. Its k-mesh is 2×2 shifted for structures and 3×3 for energies, which are extrapolated from a Gaussian smearing of 0.2 eV. Each energy had a search for lower electronic states. rev-vdW-DF2's also tested for a magnet, and the other methods have spin only where it found one. Wavenumbers are with the slab held still, so by the reduced mass the stretch of a bond to one of its atoms is too low, by up to about half where that atom is much the lighter. Reactants and products are each at their lowest found, and apart, from runs that aren't among those timed here. Atoms count as bonded within 1.22 times the sum of their covalent radii plus 0.1 Å, and hollows of different stacking aren't told apart.", "search": "The learned potential PET-MAD began 18 scans and 40 guesses with the bonds half made, and refined the lowest, which it also tried at 24 other places. Another learned potential climbed from 32 copies of the lowest tops. DFT tried 1 of the lowest paths, and a lower one may exist. Moves between sites and conformers are taken to be faster than the step. One calculator jumped between all these structures, which is the likely cause of any warning on its trajectory's energy.", "known_errors": ["Against 15 barriers of small molecules on Ru, Rh, Ir and NiAl, derived from measurements (three are those of functionals that match molecular beams, one of them RPBE), the mean absolute error was 0.41 eV (46% of the mean size) in rev-vdW-DF2, 0.50 (55%) in r²SCAN+rVV10, 0.35 (39%) in optB88-vdW and 0.16 (18%) in RPBE. On average rev-vdW-DF2 put the 7 from the gas 0.56 eV (77%) too low, the 5 splittings on the surface 0.29 eV (31%) too low and the 3 recombinations 0.28 eV (22%) too high. In rev-vdW-DF2, 29 differences between them of over 0.2 eV (0.87 on average) were 58% off, and 86% had the right sign. So rev-vdW-DF2 missed our pass mark (0.2 eV and 25%, with differences under 50% off and 85% right in sign). RPBE met it. Trends between faces are barely tested. No measured case had a halogen, a precursor or a large ligand, or was on Mo or a silicide.", "In all 26 whole reactions that were checked against tabulated enthalpies (of metal halides, carbonyls and RuO₄), all four methods put the way from the gaseous precursor to the film too far uphill, by a mean 1.6 to 1.9 eV a molecule (47% to 57% of the mean size). Their spread doesn't show this error, and how it's shared among the steps is unknown.", "A random 162 steps were searched again on PET-MAD alone, about three times as hard and from another seed. In rev-vdW-DF2 its top was over 0.1 eV lower (about 14% of a typical barrier) in 24, and that much higher in 11. Only 10 of the lower ones were converged saddles that lead to the products, and those were at most 0.5 eV lower.", "As a test of the program alone, VASP made r²SCAN+rVV10 single points on the same structures for 1099 steps of smaller fragments without spin. Its barriers differed from our DFT code's by a mean 0.004 eV (0.6% of their mean size), and by at most 0.03."], "outcome": "The top is a saddle that was converged on DFT's forces, with a negative curvature along its mode. DFT relaxations from its two sides gave the structures before and after it. Those could stop at 0.05 eV/Å, so either may be a shelf and no true minimum. The Ru–F distance is already 2.63 Å in the minimum before this saddle, which is past what counts as a bond. ", "top_above_the_reactants_eV": {"rev-vdW-DF2": 1.29, "r²SCAN+rVV10": 1.2, "optB88-vdW": 1.42, "RPBE": 1.43, "range": "0.23 eV, 17% of their mean size (0.22 eV without RPBE)"}, "reaction_energy_eV": {"rev-vdW-DF2": 1.14, "r²SCAN+rVV10": 1.06, "optB88-vdW": 1.26, "RPBE": 1.15, "range": "0.20 eV, 17% of their mean size (0.20 eV without RPBE)", "signs": "agree"}, "rates": {"about": "By transition-state theory, at kT/h over the highest in free energy of the top and the two sides, with no tunnelling, diffusion or count of equivalent paths. Where two fragments meet, a constant is per site, and is to be multiplied by both coverages. The adsorbate's atoms vibrate harmonically on a rigid slab, with imaginary modes and those under 50 cm⁻¹ raised to that, which understates the entropy of what is loosely bound.", "°C": [200, 300, 400], "forward": {"rev-vdW-DF2_zero_point_change_to_the_top_eV": -0.03, "rev-vdW-DF2_prefactor_over_the_top_at_300_°C_per_s": "3.8e+12", "log10_rate_constant_per_s": {"rev-vdW-DF2": [-0.9, 1.5, 3.1], "r²SCAN+rVV10": [0.1, 2.3, 3.8], "optB88-vdW": [-2.3, 0.4, 2.2], "RPBE": [-2.4, 0.3, 2.1], "range": [2.5, 2.0, 1.7], "range_without_RPBE": [2.4, 1.9, 1.6]}}, "backward": {"rev-vdW-DF2_zero_point_change_to_the_top_eV": -0.09, "rev-vdW-DF2_prefactor_over_the_top_at_300_°C_per_s": "4.8e+11", "log10_rate_constant_per_s": {"rev-vdW-DF2": [11.0, 11.1, 11.2], "r²SCAN+rVV10": [11.1, 11.2, 11.3], "optB88-vdW": [10.9, 11.0, 11.1], "RPBE": [9.6, 10.0, 10.2], "range": [1.5, 1.2, 1.1], "range_without_RPBE": [0.2, 0.2, 0.2]}}}, "in_rev-vdW-DF2": {"apart": {"RuF*": "Ru to 4 Al and 1 Ru", "H*": "H to 1 Al", "Ru*": "Ru to 4 Al and 1 Ru", "HF*": "no bond to the slab"}, "along_the_path": {"before": {"eV_against_the_top_on_the_structures_mesh": -1.24, "parting_Ru1–F2_Å": 2.63, "forming_F2–H3_Å": 2.4, "bonded": "Ru to 4 Al and 1 Ru; F to 1 Al; H to 1 Ru"}, "top": {"eV_against_the_top_on_the_structures_mesh": 0.0, "parting_Ru1–F2_Å": 3.43, "forming_F2–H3_Å": 1.08, "bonded": "Ru to 4 Al and 1 Ru; F to 1 Al"}, "after": {"eV_against_the_top_on_the_structures_mesh": -0.14, "parting_Ru1–F2_Å": 4.4, "forming_F2–H3_Å": 0.97, "bonded": "Ru to 4 Al and 1 Ru"}}, "at_the_top": {"bonds_to_the_slab_Å": {"Ru1–Al(s)": [2.41, 2.47, 2.47, 2.48], "Ru1–Ru(s)": [2.98], "F2–Al(s)": [2.21]}, "own_bonds_Å": {"F2–H3": 1.08}, "bader_charge_e": -2.37, "bader_charges_e": {"Ru1": -1.96, "F2": -0.81, "H3": 0.4}, "work_function_eV": {"clean": 3.36, "with_it": 3.74}, "d_band_centre_of_the_bonded_atoms_when_clean_eV": -1.24, "largest_move_of_a_slab_atom_Å": 0.25, "wavenumbers_cm-1": "218i 94 127 128 148 193 644 675 1448", "structure_Å": "Ru1 0.00 0.00 1.55; F2 -3.33 -0.67 1.96; H3 -4.00 -0.80 1.12; Ru(s) -0.10 -0.02 -1.43; Al(s) -2.03 -0.41 0.19; Al(s) 0.29 -1.99 0.12; Al(s) 1.90 0.38 0.11; Al(s) -0.50 1.95 0.12"}}, "run_times": ["a search for a fragment's poses with the learned potential PET-MAD (86 atoms): 104 s on 16 vCPUs (AMD EPYC).", "a search for a step's saddles with the learned potential PET-MAD (87 atoms): 1,643 s on 16 vCPUs (AMD EPYC).", "rev-vdW-DF2 search for a saddle and its ends in our DFT code, with the learned potential PET-MAD choosing the steps, 2 runs (87 atoms): 292 to 420 s each on 16 vCPUs (AMD EPYC, Intel Xeon).", "rev-vdW-DF2 relaxation of a slab in our DFT code (84 atoms): 28 s on 16 vCPUs (AMD EPYC).", "rev-vdW-DF2 single point on a slab in our DFT code, with a search for lower electronic states, 3 runs (84 to 87 atoms): 19 to 292 s each on 16 vCPUs (AMD EPYC, Intel Xeon).", "r²SCAN+rVV10 single point on a slab in our DFT code, with a search for lower electronic states, 2 runs (84 to 87 atoms): 89 to 99 s each on 16 vCPUs (AMD EPYC).", "optB88-vdW single point on a slab in our DFT code, with a search for lower electronic states, 2 runs (84 to 87 atoms): 35 to 42 s each on 16 vCPUs (AMD EPYC).", "RPBE single point on a slab in our DFT code, with a search for lower electronic states, 2 runs (84 to 87 atoms): 21 to 27 s each on 16 vCPUs (AMD EPYC).", "searches for saddles and their ends with a learned potential, and not DFT (87 atoms): 24 s on one shared H100.", "rev-vdW-DF2 force constants of an adsorbate by finite differences in our DFT code (87 atoms): 199 s on 16 vCPUs (AMD EPYC)."]}